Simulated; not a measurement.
{"series": "HCOOH* → COOH* + H* on Ir(211)", "what_changes": "the layer that covers the face", "about": "These values are gathered from the members' own records, and the series may have further members that aren't given here. A pair of members is compared in the methods that have both. The methods disagree on it if two put it in opposite orders, each by more than any stated margin, and it's otherwise too close to tell if one is within that margin. Signs are counted likewise. A percentage is null where the mean size is within the margin. Agreement between methods doesn't show that they're right.", "quantities": [{"quantity": "the top above the free molecule, in eV", "methods_and_checks": ["Plane-wave PAW DFT. rev-vdW-DF2 made the structures and vibrations, from starts that learned potentials proposed, and r²SCAN+rVV10, optB88-vdW and RPBE are single points on those structures. optB88-vdW is close kin to rev-vdW-DF2, so their agreement shows little. RPBE has no dispersion, so it binds large fragments too weakly, to the slab and to each other. A star marks what is adsorbed. Energies are electronic, with no zero-point energy unless they say so. PET-MAD ran with D3 dispersion. A covered cell keeps its whole layer, and no barrier to getting through that is counted. Against 15 barriers of small molecules on Ru, Rh, Ir and NiAl, derived from measurements (three are those of functionals that match molecular beams, one of them RPBE), the mean absolute error was 0.41 eV (46% of the mean size) in rev-vdW-DF2, 0.50 (55%) in r²SCAN+rVV10, 0.35 (39%) in optB88-vdW and 0.16 (18%) in RPBE. On average rev-vdW-DF2 put the 7 from the gas 0.56 eV (77%) too low, the 5 splittings on the surface 0.29 eV (31%) too low and the 3 recombinations 0.28 eV (22%) too high. In rev-vdW-DF2, 29 differences between them of over 0.2 eV (0.87 on average) were 58% off, and 86% had the right sign. So rev-vdW-DF2 missed our pass mark (0.2 eV and 25%, with differences under 50% off and 85% right in sign). RPBE met it. Trends between faces are barely tested. No measured case had a halogen, a precursor or a large ligand, or was on Mo or a silicide. That check is of clean faces. Among spectators only two values were checked, water's binding among O on Ru and CO's barrier to burning among O on Rh (with 0.44 of a layer, against the measured 0.5), and the mean absolute error was 0.18 eV (20% of the mean size) in rev-vdW-DF2, 0.33 (37%) in r²SCAN+rVV10, 0.18 (21%) in optB88-vdW and 0.27 (30%) in RPBE. These are too few for a pass."], "members": [{"member": "none", "note": "The saddle's mode hardly changes the reacting C–H distance, so it's mainly another motion, such as a turn, a slide or an approach to the slab.", "rev-vdW-DF2": -1.01, "r²SCAN+rVV10": -1.28, "optB88-vdW": -0.97, "RPBE": -0.27}, {"member": "(Cp)*, 3 in the cell, or 1.6 a nm² (Cp is cyclopentadienyl, C5H5)", "note": "Its own record lists doubts.", "rev-vdW-DF2": -0.9, "r²SCAN+rVV10": -1.17, "optB88-vdW": -0.87, "RPBE": -0.12}, {"member": "(EtCp)*, 3 in the cell, or 1.6 a nm² (EtCp is ethylcyclopentadienyl, C7H9)", "note": "Its own record lists doubts.", "rev-vdW-DF2": -0.75, "r²SCAN+rVV10": -0.98, "optB88-vdW": -0.75, "RPBE": 0.0}, {"member": "(MeCp)*, 3 in the cell, or 1.6 a nm² (MeCp is methylcyclopentadienyl, C6H7)", "note": "Its own record lists doubts.", "rev-vdW-DF2": -0.94, "r²SCAN+rVV10": -1.22, "optB88-vdW": -0.91, "RPBE": -0.14}, {"member": "acac*, 3 in the cell, or 1.6 a nm² (acac is acetylacetonate, C5H7O2)", "note": "Its own record lists doubts. ", "r²SCAN+rVV10": -1.01, "optB88-vdW": -0.72, "RPBE": 0.01}, {"member": "CH2CHCH2*, 2 in the cell, or 1.8 a nm²", "note": "Its own record lists doubts.", "rev-vdW-DF2": -0.93, "r²SCAN+rVV10": -1.2, "optB88-vdW": -0.89, "RPBE": -0.05}, {"member": "CO*, 10 in the cell, or 9.1 a nm²", "note": "Its own record lists doubts.", "rev-vdW-DF2": 0.13, "r²SCAN+rVV10": -0.15, "optB88-vdW": 0.13, "RPBE": 1.44}, {"member": "F*, 14 in the cell, or 12.8 a nm²", "note": "Its own record lists doubts. ", "rev-vdW-DF2": 0.24, "r²SCAN+rVV10": -0.19, "optB88-vdW": 0.32, "RPBE": 1.63}]}]}